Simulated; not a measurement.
{"formula": "TiSi2", "space_group": "Fddd", "property": "the elastic constants, and the bulk, shear and Young's moduli", "method": {"name": "small strains, starting from the crystal as relaxed in revPBE+D3", "program": "our DFT code", "run_in": "revPBE+D3", "as_run": ["Our DFT code strained the relaxed crystal, in revPBE+D3."], "in_general": "The cell is strained slightly along each independent direction, its atoms are relaxed, and the elastic constants are read from the stresses, in the ground state's own method and magnetic order. The moduli are Hill's means for a dense polycrystal at 0 K. They say how a perfect crystal gives at first, and nothing of when it yields or breaks. Our DFT code, VASP or ABINIT gives the forces and stresses, and our own scripts fit the constants to them. Outside our DFT code they also relax the atoms, and they correct VASP's stress for its cutoff."}, "notes": ["Our DFT code strained the relaxed crystal, in revPBE+D3."], "values": {"bulk_modulus_in_GPa": 166, "shear_modulus_in_GPa": 133, "Young's_modulus_in_GPa": 315}, "structure": {"origin_choice": 2, "cell": {"a": 4.687, "b": 8.037, "c": 8.409}, "sites": [["Ti", "8a", 0.125, 0.125, 0.125], ["Si", "16f", 0.125, 0.4615, 0.125]], "relaxed_in": "revPBE+D3", "starting_structure": "a measured one from the Crystallography Open Database"}, "notes_on_the_results": {"notes": ["Elastic constants in GPa (atoms relaxed under strains of about 2%, x along a and y in the plane of a and b): C₁₁ = 378, C₁₂ = 28.9, C₁₃ = 88.9, C₂₂ = 383, C₂₃ = 19.1, C₃₃ = 476, C₄₄ = 78.5, C₅₅ = 115, C₆₆ = 139.", "A polycrystal, by Hill's mean: bulk modulus 166 GPa, shear modulus 133 GPa, Young's modulus 315 GPa, Poisson's ratio 0.18."]}, "run_times": {"this_calculation": ["Our DFT code, revPBE+D3 relaxation in a fixed cell for the elastic constants, 6 runs (6 atoms, 15×15×15 k-mesh): from 14 s (4 steps) to 39 s (5 steps) on 16 vCPUs (AMD EPYC), summing to 2.1 min."]}}